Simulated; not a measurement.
{"formula": "Sc12In3Sn", "space_group": "P4/mmm", "property": "Mössbauer parameters", "of": {"nucleus": "119Sn"}, "method": {"name": "r²SCAN", "program": "dft", "known_error": "In our tests its isomer shifts missed 27 measured ones by 0.12 mm/s on average, and its splittings were typically a quarter off, and too large for tin(II)."}, "notes": ["The parameters are for atoms at rest. Velocities are for the γ ray of 23.87 keV. The splitting has the sign of eQVzz, for the excited level's tabulated quadrupole moment Q of −132 mb (Stone, IAEA, INDC(NDS)-0833, 2021).", "The hyperfine field rests on the calculated magnetic order, leaves out its orbital and dipolar parts, and isn't given as a value. At Sb in Pd₂MnSb it was 15% too large (Phys. Rev. C 13, OSTI 7362589).", "The isomer shift is against CaSnO₃ or SnO₂, from the density at the nucleus by a straight line that is fitted to the measured shifts of 27 sites. How well it ranks similar crystals hasn't been tested.", "Spin–orbit coupling is left out, which can move the gradients at and beside In and Sn. In our tests it moved some heavy elements' by next to nothing, and Bi's in Bi₂Se₃ by over half.", "The gradients are those of the magnetic state, whose order, uneven filling of the orbitals or slight distortion can give a site a gradient or an asymmetry that the structure's symmetry forbids.", "The remaining notes are on the crystal's structure and ground state.", "r²SCAN can give a metal moments that are too large, or that the real one lacks, and can choose the wrong order."], "structure": {"cell": {"a": 4.522, "c": 18.099}, "sites": [["Sc", "1a", 0, 0, 0], ["Sc", "1b", 0, 0, 0.5], ["Sc", "2g", 0, 0, 0.2503], ["Sc", "4i", 0, 0.5, 0.125], ["Sc", "4i", 0, 0.5, 0.3749], ["In", "1c", 0.5, 0.5, 0], ["In", "2h", 0.5, 0.5, 0.25], ["Sn", "1d", 0.5, 0.5, 0.5]], "relaxed_in": "r²SCAN", "starting_structure": "a calculated one from the Alexandria database"}, "values": {"sites": {"Sn": {"isomer_shift_mm_per_s": 1.58, "quadrupole_splitting_mm_per_s": 0.0, "Vzz_1e21_V_per_m2": 0.051, "asymmetry": 0, "Vzz_axis": "along c", "contact_hyperfine_field_T": null}}}, "ground_state": {"method": "r²SCAN", "program": "dft", "energy_above_hull_meV_per_atom": 16, "magnetic_order": "ferromagnetic"}, "notes_on_the_results": {"notes": ["At Sn the calculation gives a contact hyperfine field of −26.0 T, counted as positive along the crystal's net spin moment.", "By Löwdin's projections, Sn's valence shell holds 1.42 s and 3.56 p electrons, of which the p orbital along the axis of Vzz holds 1.18 electrons, and the two across it 1.19 each on average. These counts move charge from anions to cations, so they compare only between sites with like neighbours, and to about 0.03 electron. In our tests an imbalance of under 0.2 electron followed the gradient poorly. In a few test crystals an s electron was worth about +3.6 mm/s of shift, and a p electron −0.4."]}, "run_times": {"this_property": ["r²SCAN single point with electric field gradients, 2 runs (16 atoms, spin-polarised): 45 s (256 k-points) and 1.9 min (512 k-points) on 16 vCPUs (AMD EPYC).", "r²SCAN single point (16 atoms, 576 k-points, spin-polarised): 82 s on 16 vCPUs (AMD EPYC).", "Together these used 65 vCPU-minutes."]}}